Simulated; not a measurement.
{"material": "amorphous Ca₂Ga₂O₅ on Si", "family": "amorphous insulators on silicon, germanium and other cubic channels", "design": {"channel": "Si", "host": "Ga", "guest": "Ca", "share": 0.5, "nitrogen": 0}, "what": "one periodic stack of amorphous Ca₂Ga₂O₅ and Si(001), with two interfaces", "formula": "Ca28Ga28O86Si88", "method": "A stack is periodic, with two abrupt interfaces on Si(001), and has no native oxide, interlayer, hydrogen or fixed charge. The insulator has just enough extra anions to take the electrons of the faces' cut bonds. The insulator was melted and quenched between the faces by the learned potential PET-MAD, with every mass set to 25 u, under restraints that keep the channel whole, its back bonds free of anions, the anions apart and the film unpolarised. Then r²SCAN relaxed it for up to about eight steps at one k-point, with the channel's inner planes held, and lined up the two sides by the potentials at their atoms. The insulator's edges are medians over 6 cells of the glass alone, which PET-MAD quenched and r²SCAN relaxed. They are from PBE0 with 1/ε∞ of exact exchange, in one snapshot of PET-MAD's zero-point and 300 K vibrations. The channel's edges are HSE06's at r²SCAN's lattice, with the valence edge raised as spin–orbit coupling raises r²SCAN's. The code is our DFT code, but for the channel's lattice and spin–orbit shift and the glass's ε∞, which are VASP's.", "check_against_measurements": {"summary": "This method failed its check, against internal photoemission from one group on 12 channels and photoemission from seven groups on silicon. Between channels, a change in the insulator's conduction edge over the channel's valence edge was 0.68 eV off (root mean square), where 0.5 was allowed and predicting no change gives 0.70. A change of insulator was 0.69 eV off for electrons, against 0.64, and 0.87 for holes, against 0.92. Without silica, both were about twice as far off as predicting no change. Against internal photoemission, the conduction edges of insulators other than silica lay 0.5 eV too low on silicon, on average, and 0.5 eV too high on germanium. Barriers for holes were 0.7 eV too high on average, and Al₂O₃'s and HfO₂'s on silicon 0.9 to 2.3 eV too high. Nine of the alloy channels weren't compared, SiGe among them. The channel's gap, which the barrier for electrons subtracts, is unchecked, as are the density, the permittivity and the bonds.", "properties": {}}, "caveats": ["The potential feels no long-range field, and it sets where the ions near the interface end up, and so the interface's dipole. Melting eight pairs again in r²SCAN moved their mean barriers by up to 0.7 eV, and the standard errors leave that out.", "A stack has a gap if r²SCAN gives it over 0.3 eV at its one k-point. The others are averaged in, and the mean is unsound if they are the majority.", "By our own rule, a cell is partly crystallised if its cations' strongest Bragg peak is over half a perfect crystal's. Glassy ones have 0.15 to 0.4 of it, and some lie between.", "The hybrid's gaps of these glasses can miss those of real films by about 2 eV either way. Silica's is 9.9 eV against a measured 8.9 (Afanas'ev and Stesmans, 2000)."], "this_stack": {"electron_barrier_ev": 0.932, "hole_barrier_ev": 3.273, "r2scan_gap_at_one_k_point_ev": 1.2}, "mean_of_all_stacks": {"electron_barrier_ev": 0.701, "hole_barrier_ev": 3.503, "percent_with_a_gap": 100.0}, "partly_crystallised": false, "strongest_bragg_peak_of_the_cations": 0.189, "mean_atom_of_the_channel_faces": {"bonds_to_insulator_anions": 2.0, "bonds_to_insulator_cations": 0.0, "bonds_along_the_face": 0.0, "share_with_under_four_bonds": 0.0}, "largest_force_left_ev_angstrom": 0.065, "quench_ps": 14.1, "structure_from_learned_potential": {"lattice_angstrom": [[10.88, 0.0, 0.0], [0.0, 10.88, 0.0], [0.0, 0.0, 33.589]], "sites_fractional": [["Si", 0.966, 0.9853, 0.4051], ["Si", 0.2631, 0.2656, 0.4027], ["Si", 0.9802, 0.4655, 0.4092], ["Si", 0.266, 0.7712, 0.4075], ["Si", 0.4966, 0.9622, 0.4106], ["Si", 0.757, 0.2645, 0.399], ["Si", 0.4728, 0.4849, 0.4057], ["Si", 0.7679, 0.7627, 0.4065], ["Si", 0.1217, 0.3723, 0.3631], ["Si", 0.3835, 0.116, 0.3701], ["Si", 0.124, 0.8815, 0.3679], ["Si", 0.3667, 0.6264, 0.3648], ["Si", 0.6196, 0.384, 0.3639], ["Si", 0.8683, 0.1223, 0.3612], ["Si", 0.6273, 0.8661, 0.3638], ["Si", 0.881, 0.6207, 0.3687], ["Si", 0.9986, 0.2468, 0.3229], ["Si", 0.2516, 0.0026, 0.3262], ["Si", 0.0031, 0.7488, 0.3264], ["Si", 0.2461, 0.4999, 0.3235], ["Si", 0.4988, 0.2465, 0.3257], ["Si", 0.7441, 0.9958, 0.3226], ["Si", 0.4979, 0.746, 0.324], ["Si", 0.7518, 0.505, 0.3249], ["Si", 0.125, 0.125, 0.2834], ["Si", 0.375, 0.375, 0.2834], ["Si", 0.125, 0.625, 0.2834], ["Si", 0.375, 0.875, 0.2834], ["Si", 0.625, 0.125, 0.2834], ["Si", 0.875, 0.375, 0.2834], ["Si", 0.625, 0.625, 0.2834], ["Si", 0.875, 0.875, 0.2834], ["Si", 0.0, 0.0, 0.2429], ["Si", 0.25, 0.25, 0.2429], ["Si", 0.0, 0.5, 0.2429], ["Si", 0.25, 0.75, 0.2429], ["Si", 0.5, 0.0, 0.2429], ["Si", 0.75, 0.25, 0.2429], ["Si", 0.5, 0.5, 0.2429], ["Si", 0.75, 0.75, 0.2429], ["Si", 0.125, 0.375, 0.2024], ["Si", 0.375, 0.125, 0.2024], ["Si", 0.125, 0.875, 0.2024], ["Si", 0.375, 0.625, 0.2024], ["Si", 0.625, 0.375, 0.2024], ["Si", 0.875, 0.125, 0.2024], ["Si", 0.625, 0.875, 0.2024], ["Si", 0.875, 0.625, 0.2024], ["Si", 0.0, 0.25, 0.1619], ["Si", 0.25, 0.0, 0.1619], ["Si", 0.0, 0.75, 0.1619], ["Si", 0.25, 0.5, 0.1619], ["Si", 0.5, 0.25, 0.1619], ["Si", 0.75, 0.0, 0.1619], ["Si", 0.5, 0.75, 0.1619], ["Si", 0.75, 0.5, 0.1619], ["Si", 0.125, 0.125, 0.1215], ["Si", 0.375, 0.375, 0.1215], ["Si", 0.125, 0.625, 0.1215], ["Si", 0.375, 0.875, 0.1215], ["Si", 0.625, 0.125, 0.1215], ["Si", 0.875, 0.375, 0.1215], ["Si", 0.625, 0.625, 0.1215], ["Si", 0.875, 0.875, 0.1215], ["Si", 0.0026, 0.9995, 0.0795], ["Si", 0.2517, 0.2469, 0.0794], ["Si", 0.9972, 0.5023, 0.0804], ["Si", 0.2514, 0.7494, 0.0821], ["Si", 0.4998, 0.998, 0.0804], ["Si", 0.7563, 0.2467, 0.0812], ["Si", 0.5028, 0.4981, 0.0801], ["Si", 0.7508, 0.7476, 0.0791], ["Si", 0.1269, 0.3788, 0.0411], ["Si", 0.3734, 0.1174, 0.0379], ["Si", 0.13, 0.871, 0.0402], ["Si", 0.3773, 0.6282, 0.0414], ["Si", 0.6302, 0.3683, 0.041], ["Si", 0.8829, 0.128, 0.0379], ["Si", 0.6264, 0.8742, 0.0391], ["Si", 0.8726, 0.6227, 0.0363], ["Si", 0.9948, 0.2778, 0.9968], ["Si", 0.2699, 0.97, 0.996], ["Si", 0.0252, 0.7294, 0.999], ["Si", 0.2323, 0.5247, 0.0027], ["Si", 0.5274, 0.2208, 0.0019], ["Si", 0.736, 0.017, 0.9996], ["Si", 0.4826, 0.765, 0.9991], ["Si", 0.7675, 0.4691, 0.9974], ["Ga", 0.6019, 0.6742, 0.731], ["Ca", 0.9145, 0.865, 0.592], ["O", 0.9253, 0.172, 0.8972], ["O", 0.2105, 0.9987, 0.9535], ["Ca", 0.9936, 0.3207, 0.6473], ["O", 0.7983, 0.9635, 0.9605], ["Ca", 0.3643, 0.8917, 0.9089], ["O", 0.4572, 0.2338, 0.5168], ["O", 0.3237, 0.4402, 0.7223], ["Ga", 0.2876, 0.6032, 0.7265], ["O", 0.879, 0.3708, 0.9823], ["Ca", 0.7607, 0.9354, 0.7845], ["O", 0.1762, 0.9927, 0.5173], ["O", 0.4849, 0.8099, 0.6213], ["O", 0.736, 0.8969, 0.6282], ["O", 0.0579, 0.2324, 0.5284], ["Ca", 0.6008, 0.3362, 0.4847], ["O", 0.9054, 0.0852, 0.8062], ["O", 0.7081, 0.494, 0.9533], ["Ca", 0.4533, 0.8617, 0.7823], ["O", 0.5157, 0.8413, 0.8548], ["Ca", 0.9957, 0.0235, 0.9445], ["O", 0.1574, 0.6454, 0.7593], ["O", 0.7097, 0.6312, 0.6102], ["O", 0.6183, 0.1683, 0.5819], ["Ca", 0.763, 0.0335, 0.4746], ["Ca", 0.0088, 0.1641, 0.7522], ["Ca", 0.7553, 0.5102, 0.6709], ["O", 0.0945, 0.9571, 0.7376], ["Ga", 0.7477, 0.192, 0.7165], ["O", 0.3835, 0.872, 0.9834], ["O", 0.0388, 0.4712, 0.4542], ["Ga", 0.8316, 0.1469, 0.8508], ["Ga", 0.063, 0.6527, 0.6685], ["O", 0.1705, 0.5108, 0.5902], ["Ca", 0.8301, 0.3614, 0.9102], ["O", 0.165, 0.15, 0.859], ["Ga", 0.4294, 0.7298, 0.5755], ["O", 0.8686, 0.8736, 0.4188], ["O", 0.2561, 0.9061, 0.8031], ["O", 0.3864, 0.983, 0.729], ["Ca", 0.1789, 0.5302, 0.8963], ["O", 0.2255, 0.7503, 0.8947], ["O", 0.0839, 0.0056, 0.59], ["O", 0.7294, 0.5546, 0.7342], ["O", 0.7091, 0.0457, 0.8699], ["O", 0.4225, 0.7012, 0.7381], ["Ga", 0.9487, 0.3977, 0.8282], ["O", 0.0486, 0.6754, 0.5335], ["O", 0.6829, 0.6667, 0.8889], ["Ga", 0.5562, 0.0126, 0.8496], ["Ga", 0.9094, 0.6922, 0.8316], ["Ca", 0.4651, 0.1707, 0.7608], ["O", 0.486, 0.2806, 0.9606], ["Ga", 0.4337, 0.4687, 0.8452], ["Ga", 0.0619, 0.7948, 0.7481], ["O", 0.192, 0.2375, 0.4437], ["Ga", 0.6173, 0.5039, 0.59], ["Ga", 0.0274, 0.0695, 0.5406], ["Ca", 0.775, 0.8649, 0.9003], ["O", 0.3814, 0.0441, 0.5776], ["Ca", 0.3889, 0.828, 0.6837], ["O", 0.9702, 0.7239, 0.7093], ["Ga", 0.3142, 0.4466, 0.5686], ["O", 0.523, 0.797, 0.537], ["O", 0.6396, 0.2724, 0.7466], ["O", 0.283, 0.482, 0.9596], ["O", 0.2584, 0.4271, 0.5178], ["Ca", 0.949, 0.5323, 0.743], ["O", 0.4782, 0.4774, 0.9013], ["O", 0.9933, 0.7892, 0.9561], ["O", 0.5683, 0.0331, 0.796], ["O", 0.0105, 0.6498, 0.8736], ["O", 0.7981, 0.0261, 0.723], ["O", 0.4921, 0.5335, 0.4511], ["Ga", 0.0638, 0.7799, 0.9049], ["O", 0.1243, 0.6203, 0.9881], ["O", 0.6304, 0.1194, 0.9884], ["O", 0.4472, 0.5586, 0.5829], ["O", 0.063, 0.235, 0.9562], ["O", 0.6913, 0.2043, 0.4366], ["O", 0.5695, 0.9669, 0.4522], ["O", 0.007, 0.7955, 0.8005], ["Ca", 0.5761, 0.9524, 0.5805], ["O", 0.5244, 0.7026, 0.9577], ["Ca", 0.9812, 0.2455, 0.4656], ["O", 0.9782, 0.5037, 0.6715], ["O", 0.7991, 0.3168, 0.8419], ["Ca", 0.4216, 0.4597, 0.6618], ["O", 0.2086, 0.7168, 0.4483], ["O", 0.3653, 0.3759, 0.4149], ["O", 0.6229, 0.8299, 0.6945], ["O", 0.9018, 0.9605, 0.5286], ["O", 0.2667, 0.7861, 0.5746], ["O", 0.0231, 0.3953, 0.879], ["O", 0.2777, 0.5237, 0.8368], ["Ca", 0.055, 0.4622, 0.5301], ["Ga", 0.7187, 0.963, 0.6793], ["Ga", 0.7552, 0.2695, 0.5559], ["O", 0.5605, 0.612, 0.676], ["O", 0.2344, 0.666, 0.6769], ["Ga", 0.6272, 0.7424, 0.6437], ["O", 0.7914, 0.2213, 0.5071], ["O", 0.8896, 0.269, 0.7008], ["O", 0.2295, 0.1728, 0.7653], ["O", 0.9831, 0.0467, 0.4486], ["Ga", 0.3274, 0.2002, 0.861], ["O", 0.711, 0.7154, 0.447], ["Ga", 0.3843, 0.3749, 0.934], ["Ca", 0.2354, 0.3734, 0.7823], ["O", 0.6719, 0.4176, 0.547], ["O", 0.0357, 0.7299, 0.6209], ["O", 0.8707, 0.3579, 0.4158], ["Ga", 0.2368, 0.9586, 0.5688], ["Ga", 0.6259, 0.7127, 0.8361], ["Ga", 0.6789, 0.2368, 0.6296], ["O", 0.6328, 0.7599, 0.7786], ["Ca", 0.0716, 0.9844, 0.8312], ["Ca", 0.0594, 0.8321, 0.4898], ["Ca", 0.5308, 0.7508, 0.4725], ["Ga", 0.4489, 0.2017, 0.5694], ["Ga", 0.1328, 0.6753, 0.5806], ["O", 0.4245, 0.0743, 0.8778], ["O", 0.8324, 0.273, 0.6054], ["O", 0.0269, 0.359, 0.782], ["Ga", 0.5927, 0.5874, 0.9244], ["O", 0.9849, 0.9158, 0.8877], ["O", 0.2688, 0.3129, 0.9006], ["O", 0.6582, 0.1293, 0.6698], ["O", 0.4105, 0.3044, 0.8251], ["O", 0.8742, 0.5416, 0.8096], ["Ga", 0.0878, 0.2447, 0.8973], ["O", 0.5583, 0.5541, 0.8224], ["O", 0.3876, 0.8554, 0.4207], ["O", 0.6134, 0.3917, 0.635], ["Ca", 0.2605, 0.1938, 0.5037], ["Ca", 0.253, 0.5118, 0.4589], ["Ca", 0.6892, 0.4322, 0.7882], ["O", 0.7817, 0.7973, 0.8366], ["Ga", 0.2445, 0.0067, 0.7574], ["Ca", 0.2059, 0.7132, 0.8231], ["O", 0.3704, 0.3194, 0.5996]]}, "structure_after_r2scan": {"lattice_angstrom": [[10.88, 0.0, 0.0], [0.0, 10.88, 0.0], [0.0, 0.0, 33.589]], "sites_fractional": [["Si", 0.9655, 0.9875, 0.405], ["Si", 0.2628, 0.2675, 0.4025], ["Si", 0.9822, 0.4673, 0.4085], ["Si", 0.2666, 0.7768, 0.4071], ["Si", 0.4977, 0.9658, 0.4096], ["Si", 0.7582, 0.2675, 0.3993], ["Si", 0.4723, 0.4863, 0.4055], ["Si", 0.768, 0.7647, 0.4061], ["Si", 0.1226, 0.3735, 0.3627], ["Si", 0.3841, 0.1191, 0.3701], ["Si", 0.1239, 0.8852, 0.3677], ["Si", 0.3668, 0.6287, 0.365], ["Si", 0.6202, 0.3858, 0.3641], ["Si", 0.8678, 0.1244, 0.3613], ["Si", 0.6275, 0.8682, 0.3636], ["Si", 0.8819, 0.6225, 0.3689], ["Si", 0.999, 0.2476, 0.3227], ["Si", 0.2531, 0.0043, 0.3259], ["Si", 0.0036, 0.7501, 0.3263], ["Si", 0.2474, 0.5011, 0.3234], ["Si", 0.4996, 0.2482, 0.3256], ["Si", 0.7451, 0.9968, 0.3224], ["Si", 0.4987, 0.7473, 0.3238], ["Si", 0.7532, 0.5059, 0.3248], ["Si", 0.125, 0.125, 0.2834], ["Si", 0.375, 0.375, 0.2834], ["Si", 0.125, 0.625, 0.2834], ["Si", 0.375, 0.875, 0.2834], ["Si", 0.625, 0.125, 0.2834], ["Si", 0.875, 0.375, 0.2834], ["Si", 0.625, 0.625, 0.2834], ["Si", 0.875, 0.875, 0.2834], ["Si", 0.0, 0.0, 0.2429], ["Si", 0.25, 0.25, 0.2429], ["Si", 0.0, 0.5, 0.2429], ["Si", 0.25, 0.75, 0.2429], ["Si", 0.5, 0.0, 0.2429], ["Si", 0.75, 0.25, 0.2429], ["Si", 0.5, 0.5, 0.2429], ["Si", 0.75, 0.75, 0.2429], ["Si", 0.125, 0.375, 0.2024], ["Si", 0.375, 0.125, 0.2024], ["Si", 0.125, 0.875, 0.2024], ["Si", 0.375, 0.625, 0.2024], ["Si", 0.625, 0.375, 0.2024], ["Si", 0.875, 0.125, 0.2024], ["Si", 0.625, 0.875, 0.2024], ["Si", 0.875, 0.625, 0.2024], ["Si", 0.0, 0.25, 0.1619], ["Si", 0.25, 0.0, 0.1619], ["Si", 0.0, 0.75, 0.1619], ["Si", 0.25, 0.5, 0.1619], ["Si", 0.5, 0.25, 0.1619], ["Si", 0.75, 0.0, 0.1619], ["Si", 0.5, 0.75, 0.1619], ["Si", 0.75, 0.5, 0.1619], ["Si", 0.125, 0.125, 0.1215], ["Si", 0.375, 0.375, 0.1215], ["Si", 0.125, 0.625, 0.1215], ["Si", 0.375, 0.875, 0.1215], ["Si", 0.625, 0.125, 0.1215], ["Si", 0.875, 0.375, 0.1215], ["Si", 0.625, 0.625, 0.1215], ["Si", 0.875, 0.875, 0.1215], ["Si", 0.0019, 0.0003, 0.0797], ["Si", 0.251, 0.2476, 0.0798], ["Si", 0.9966, 0.5026, 0.0805], ["Si", 0.2509, 0.7496, 0.0821], ["Si", 0.4988, 0.9985, 0.0804], ["Si", 0.7555, 0.2475, 0.0812], ["Si", 0.502, 0.4987, 0.0805], ["Si", 0.7498, 0.7483, 0.0795], ["Si", 0.1261, 0.3789, 0.0413], ["Si", 0.3714, 0.1187, 0.038], ["Si", 0.1275, 0.8711, 0.0404], ["Si", 0.3771, 0.6282, 0.0414], ["Si", 0.6275, 0.3687, 0.0413], ["Si", 0.8822, 0.1286, 0.038], ["Si", 0.6256, 0.8744, 0.0394], ["Si", 0.8709, 0.6236, 0.0366], ["Si", 0.9921, 0.2794, 0.9975], ["Si", 0.2669, 0.971, 0.9969], ["Si", 0.0232, 0.7292, 0.9994], ["Si", 0.2302, 0.5259, 0.0033], ["Si", 0.5262, 0.2211, 0.0022], ["Si", 0.7346, 0.0176, 0.0003], ["Si", 0.481, 0.7672, 0.9996], ["Si", 0.7653, 0.4698, 0.9985], ["Ga", 0.5979, 0.6757, 0.7319], ["Ca", 0.9174, 0.8789, 0.5942], ["O", 0.9201, 0.1752, 0.8979], ["O", 0.2072, 0.9989, 0.9541], ["Ca", 0.9888, 0.3202, 0.6484], ["O", 0.795, 0.9643, 0.9607], ["Ca", 0.3631, 0.8921, 0.9107], ["O", 0.4575, 0.2382, 0.5171], ["O", 0.3195, 0.4435, 0.7234], ["Ga", 0.2831, 0.6065, 0.7274], ["O", 0.8772, 0.373, 0.9826], ["Ca", 0.7575, 0.9366, 0.7855], ["O", 0.1787, 0.004, 0.5187], ["O", 0.4845, 0.8127, 0.6219], ["O", 0.7353, 0.8998, 0.6296], ["O", 0.0576, 0.2423, 0.5286], ["Ca", 0.6013, 0.3408, 0.4847], ["O", 0.9005, 0.0881, 0.8071], ["O", 0.7041, 0.4959, 0.9545], ["Ca", 0.4477, 0.8632, 0.7834], ["O", 0.5134, 0.8427, 0.8554], ["Ca", 0.9919, 0.0251, 0.9456], ["O", 0.1522, 0.6499, 0.7597], ["O", 0.7062, 0.6305, 0.612], ["O", 0.6172, 0.1709, 0.5825], ["Ca", 0.7623, 0.0382, 0.4748], ["Ca", 0.0029, 0.1677, 0.7534], ["Ca", 0.7523, 0.51, 0.6717], ["O", 0.0881, 0.9621, 0.7376], ["Ga", 0.7416, 0.1944, 0.7176], ["O", 0.3815, 0.874, 0.9844], ["O", 0.0407, 0.4752, 0.4536], ["Ga", 0.8266, 0.15, 0.8517], ["Ga", 0.0607, 0.6546, 0.6679], ["O", 0.1696, 0.5192, 0.5888], ["Ca", 0.8261, 0.3656, 0.9112], ["O", 0.1589, 0.1537, 0.8594], ["Ga", 0.4283, 0.7356, 0.5758], ["O", 0.8672, 0.8769, 0.4182], ["O", 0.2491, 0.9077, 0.8029], ["O", 0.3814, 0.9851, 0.7296], ["Ca", 0.1772, 0.533, 0.8975], ["O", 0.2233, 0.7535, 0.8951], ["O", 0.0875, 0.0178, 0.5918], ["O", 0.7262, 0.557, 0.7349], ["O", 0.7045, 0.0477, 0.8703], ["O", 0.4184, 0.7037, 0.7388], ["Ga", 0.9452, 0.4021, 0.8291], ["O", 0.0522, 0.686, 0.5323], ["O", 0.6811, 0.6639, 0.8891], ["Ga", 0.5519, 0.0144, 0.85], ["Ga", 0.9049, 0.6961, 0.8317], ["Ca", 0.46, 0.1732, 0.7619], ["O", 0.4843, 0.2789, 0.9604], ["Ga", 0.4294, 0.4706, 0.8462], ["Ga", 0.0567, 0.7993, 0.7478], ["O", 0.19, 0.2355, 0.443], ["Ga", 0.6123, 0.5059, 0.591], ["Ga", 0.0306, 0.08, 0.5419], ["Ca", 0.7689, 0.8655, 0.9016], ["O", 0.3847, 0.0484, 0.5794], ["Ca", 0.3872, 0.8305, 0.6843], ["O", 0.9681, 0.7264, 0.7087], ["Ga", 0.3125, 0.4528, 0.5677], ["O", 0.5228, 0.8019, 0.5374], ["O", 0.6342, 0.2748, 0.7479], ["O", 0.2813, 0.483, 0.9602], ["O", 0.2585, 0.4348, 0.5166], ["Ca", 0.9461, 0.5353, 0.7433], ["O", 0.4736, 0.4798, 0.9021], ["O", 0.9892, 0.7878, 0.9563], ["O", 0.5636, 0.0343, 0.7964], ["O", 0.0136, 0.655, 0.8718], ["O", 0.7927, 0.029, 0.7242], ["O", 0.4933, 0.5366, 0.4508], ["Ga", 0.0614, 0.7827, 0.9056], ["O", 0.1227, 0.621, 0.9879], ["O", 0.6293, 0.1199, 0.9889], ["O", 0.445, 0.564, 0.583], ["O", 0.0596, 0.2366, 0.9566], ["O", 0.6949, 0.2085, 0.4378], ["O", 0.5711, 0.9711, 0.4513], ["O", 0.9981, 0.8007, 0.7996], ["Ca", 0.5778, 0.9549, 0.5809], ["O", 0.5223, 0.709, 0.9572], ["Ca", 0.9814, 0.2474, 0.4654], ["O", 0.9763, 0.5055, 0.6717], ["O", 0.7959, 0.3202, 0.8424], ["Ca", 0.4153, 0.465, 0.6623], ["O", 0.2087, 0.7261, 0.4484], ["O", 0.3641, 0.3783, 0.4156], ["O", 0.6187, 0.832, 0.6953], ["O", 0.9049, 0.971, 0.5307], ["O", 0.2664, 0.7946, 0.5754], ["O", 0.0194, 0.3997, 0.8798], ["O", 0.2738, 0.5265, 0.8372], ["Ca", 0.0551, 0.4738, 0.5279], ["Ga", 0.7142, 0.9655, 0.6804], ["Ga", 0.7537, 0.273, 0.557], ["O", 0.557, 0.6137, 0.6773], ["O", 0.2326, 0.6655, 0.677], ["Ga", 0.6249, 0.7436, 0.6448], ["O", 0.791, 0.2262, 0.5082], ["O", 0.8825, 0.2737, 0.7023], ["O", 0.225, 0.1754, 0.7657], ["O", 0.9825, 0.0471, 0.449], ["Ga", 0.3218, 0.202, 0.8621], ["O", 0.7119, 0.719, 0.4472], ["Ga", 0.3818, 0.3751, 0.935], ["Ca", 0.2319, 0.3755, 0.7834], ["O", 0.6679, 0.4195, 0.5484], ["O", 0.0349, 0.7355, 0.6207], ["O", 0.8726, 0.3603, 0.4159], ["Ga", 0.2388, 0.9677, 0.57], ["Ga", 0.6228, 0.7131, 0.8369], ["Ga", 0.6734, 0.2394, 0.6305], ["O", 0.628, 0.7615, 0.7794], ["Ca", 0.0668, 0.987, 0.8321], ["Ca", 0.0632, 0.8453, 0.4891], ["Ca", 0.5324, 0.7563, 0.4722], ["Ga", 0.4486, 0.2059, 0.5697], ["Ga", 0.1322, 0.6838, 0.58], ["O", 0.4184, 0.0744, 0.8776], ["O", 0.8278, 0.2762, 0.6073], ["O", 0.0232, 0.3626, 0.7829], ["Ga", 0.5893, 0.5892, 0.9253], ["O", 0.9806, 0.9177, 0.8883], ["O", 0.2651, 0.3155, 0.9013], ["O", 0.6532, 0.1322, 0.6709], ["O", 0.4048, 0.3064, 0.8259], ["O", 0.8706, 0.545, 0.8097], ["Ga", 0.0825, 0.2479, 0.8982], ["O", 0.5535, 0.5553, 0.8227], ["O", 0.3886, 0.8602, 0.4204], ["O", 0.6063, 0.3936, 0.636], ["Ca", 0.2602, 0.2061, 0.5033], ["Ca", 0.2546, 0.522, 0.4577], ["Ca", 0.6859, 0.4341, 0.7891], ["O", 0.7773, 0.8, 0.8376], ["Ga", 0.2388, 0.0093, 0.7575], ["Ca", 0.1964, 0.7149, 0.8242], ["O", 0.3675, 0.3251, 0.5986]]}, "definitions": "The barrier for holes is the channel's valence edge less the insulator's, and that for electrons is the insulator's conduction edge less the channel's. By our own rule, the glass's valence edge passes over one filled level for every 20 anions, which in oxides usually puts it 0.2 to 0.7 eV under the highest, and with nitrogen can put it further. Its conduction edge passes over up to as many empty levels that are spread over fewer than ten atoms.", "run_times": ["r²SCAN and HSE06 on the channel's crystal in our DFT code (8 atoms): 26 s on 16 vCPUs (Intel Xeon).", "melt, quench and vibrations of the glass with PET-MAD, 6 runs (117 atoms): 2,626 to 3,286 s each on 4 vCPUs (AMD EPYC).", "r²SCAN relaxation of the glass in our DFT code, 6 runs (117 atoms): 103 to 549 s each on 16 vCPUs (AMD EPYC, Intel Xeon).", "levels of the glass in our DFT code, once with HSE06 and twice with dielectric-dependent PBE0, 6 runs (117 atoms): 407 to 944 s each on 16 vCPUs (AMD EPYC, Intel Xeon).", "melt and quench of the insulator on the channel with PET-MAD, 10 runs (230 atoms): 613 to 1,290 s each on 16 vCPUs (AMD EPYC, Intel Xeon).", "r²SCAN relaxation of the stack in our DFT code, 10 runs (230 atoms): 134 to 285 s each on 16 vCPUs (AMD EPYC, Intel Xeon)."]}